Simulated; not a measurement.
{"series": "The residual resistivity of metals with Pd on sites of the host, about 25 for each 100 of all the crystal's sites", "what_changes": "the host", "about": "These values are gathered from the members' own records, and the series may have further members that aren't given here. A pair of members is compared in the methods that have both. The methods disagree on it if two put it in opposite orders, each by more than any stated margin, and it's otherwise too close to tell if one is within that margin. Signs are counted likewise. A percentage is null where the mean size is within the margin. Agreement between methods doesn't show that they're right.", "quantities": [{"quantity": "the residual resistivity, in µΩ·cm", "methods_and_checks": ["The Kubo–Greenwood formula on plane-wave DFT in VASP, with our own extrapolation from an added scattering rate η to none, in three random supercells of about 200 sites, with their atoms at rest after relaxations by a learned potential and then PBEsol. The cells' scatter leaves a value unsure by several per cent or more, in all the methods alike, so close members' order is unsure. We didn't calculate whether a crystal would hold so much disorder. We compared about 680 of our results with about 3 defects for each 100 sites, in PBEsol, with the dilute limit by another method and program, which they needn't match exactly. In hosts with ample carriers, about 530 defects with no spin gave a median of 0.99 times that limit, with four fifths between 0.78 and 1.22 times, and all between 0.3 and 2.5. Another 70 weak scatterers, whose limit is under 5 µΩ·cm, gave 0.8 to 2.3 times, and 34 that were run with spin 0.2 to 1.9. In semimetals and other hosts with few carriers, 46 gave 0.1 to 3.3 times. That leaves out the cases that we call unresolved and ten whose guests lay in another place, and no larger amount was compared. The functionals share these errors, so their spread is no bound on them. This method narrowly passed its lab check on crystals. r²SCAN (or PBEsol, for three with moments) was off by a factor of 1.32 on average, where our limit for passing is 1.35, against the measured residual resistivities of 21 crystals with 2 to 26% of vacancies or solutes. It gave 0.6 to 1.3 times the measured value, but 3.5 times for one nitride whose perfect crystal is unstable. It put in the right order all ten pairs that differ only in amount, and whose measured values differ by over 20%. None had interstitials or exchanged atoms, and none was of NiAl, TiN, Ru, Mo, Rh or Ir."], "members": [{"member": "Cu (fcc), with 25.0 for each 100 of all its sites", "r²SCAN": 12.4, "PBEsol": 12.9, "LDA": 13.2}, {"member": "Rh (fcc), with 25.0 for each 100 of all its sites", "r²SCAN": 13.8, "PBEsol": 13.0, "LDA": 12.9}], "agreement": {"margin": 2.0, "all methods": {"on_each_member's_sign": {"agree": 2, "disagree": 0}, "on_each_pair's_order": {"agree": 0, "disagree": 0, "too_close_to_tell": 1}}, "PBEsol against r²SCAN": {"on_each_member's_sign": {"agree": 2, "disagree": 0}, "on_each_pair's_order": {"agree": 0, "disagree": 0, "too_close_to_tell": 1}, "mean_difference": -0.15, "mean_absolute_difference_as_percent_of_the_mean_size": 5.0, "mean_absolute_difference_in_changes_between_members_as_percent_of_their_mean_size": null}, "LDA against r²SCAN": {"on_each_member's_sign": {"agree": 2, "disagree": 0}, "on_each_pair's_order": {"agree": 0, "disagree": 0, "too_close_to_tell": 1}, "mean_difference": -0.05, "mean_absolute_difference_as_percent_of_the_mean_size": 6.5, "mean_absolute_difference_in_changes_between_members_as_percent_of_their_mean_size": null}}}]}